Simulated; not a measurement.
{"formula": "Rh6SiB2", "space_group": "Immm", "property": "orbital make-up of the electronic states", "method": {"name": "r²SCAN, with Löwdin's projections of the states", "program": "our DFT code", "known_error": "In our tests on 61 crystals, our DFT code and VASP agreed within 0.05 eV on a centre and 1 point on a share nine times in ten, but another choice of orbitals often changes a share by 10 to 60% of itself, and typically moves a centre by 0.1 eV, or by 0.3 for an early metal's d and 0.7 for a metal's p."}, "notes": ["Our DFT code projects the states on free atoms' orbitals, made orthogonal by Löwdin's method, and our own script averages over energy, so counts and shares are approximate.", "A shell's centre is the mean energy of the middle 80% of its filled states, over all its element's atoms, and its marks are the means around their 10% and 90% points. Its count includes its share of the bonds, so a formally empty shell has one too.", "Energies are from the Fermi level, and states are counted down to −12 eV, or −17 for Si 3p and B 2p. A shell may have gaps between its marks, so its centre is a mean and needn't be a level. Weight in a distant band can pull a mark far out, and the centre too.", "Densities of states are of both spins, and are converged to about 5%, except beside narrow peaks and in dips. Those at the Fermi level are averaged over about 0.1 eV, so beside a steep edge they take in its tail.", "The rest of the states lies in shells that aren't named, such as most elements' outer s, or in no orbital, as between the atoms. Most metals' empty p shells aren't projected on, so their neighbours' counts and shares take in part of that weight."], "values": {"filled_shells": {"Rh 4d": {"electrons_per_atom": 8.2, "centre_eV": -3.15, "lower_mark_eV": -6.0, "upper_mark_eV": -0.7}, "Si 3p": {"electrons_per_atom": 2.6, "centre_eV": -5.02, "lower_mark_eV": -7.2, "upper_mark_eV": -2.3}, "B 2p": {"electrons_per_atom": 2.4, "centre_eV": -5.41, "lower_mark_eV": -8.4, "upper_mark_eV": -2.4}}, "states_at_the_fermi_level_per_eV_per_atom": 0.84, "mean_states_per_eV_per_atom_in_ranges_from_the_fermi_level": {"−1.5 to 0 eV": 0.88, "−0.3 to 0 eV": 0.89, "0 to 0.3 eV": 0.82, "0 to 1.5 eV": 0.5}, "shares_at_the_fermi_level_percent": {"Rh 4d": 92, "B 2p": 3, "Si 3p": 1, "the rest": 4}, "states_at_the_fermi_level_per_eV_per_atom_of_its_element": {"Rh 4d": 1.15, "Si 3p": 0.099, "B 2p": 0.11}}, "structure": {"cell": {"a": 7.156, "b": 7.385, "c": 8.028}, "sites": [["Rh", "8l", 0, 0.189, 0.2364], ["Rh", "8m", 0.3136, 0, 0.3222], ["Rh", "8n", 0.2904, 0.187, 0], ["Si", "2a", 0, 0, 0], ["Si", "2c", 0.5, 0.5, 0], ["B", "4g", 0, 0.3563, 0], ["B", "4j", 0.5, 0, 0.1149]], "relaxed_in": "r²SCAN", "starting_structure": "a calculated one from the Alexandria database"}, "ground_state": {"method": "r²SCAN", "program": "our DFT code", "energy_above_hull_meV_per_atom": 66, "magnetic_order": "none"}, "notes_on_the_results": {"notes": ["Within 1.5 eV of the Fermi level the density of states, per eV and atom and averaged over about 0.1 eV, is highest (0.95) at the lower end of that range. Within 1.5 eV of the Fermi level it is lowest (0.32) at the upper end of that range."]}, "run_times": {"this_property": ["Our DFT code, r²SCAN single point with density of states (18 atoms, 7×7×7 k-mesh, 13×13×13 k-mesh for the density of states): 98 s on 16 vCPUs (Intel Xeon)."]}}